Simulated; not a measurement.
{"formula": "ScPdZnGa", "space_group": "F-43m", "property": "plasma frequency and Fermi velocity", "method": {"name": "r²SCAN", "program": "The DFT code and BoltzTraP2 26.3.1", "known_error": "In our tests on 28 metals, its plasma frequencies missed the measured ones by 13% in the median and were mostly too high, most of all in the magnets Fe and FeSn, at 1.7 and 2.6 times the measured."}, "notes": ["BoltzTraP2 interpolated the bands from 120 irreducible k-points. The sums over the Fermi surface are at 300 K, without spin–orbit coupling. The plasma frequency is Drude's, unscreened. All electrons are taken to have one mean free path λ, which isn't calculated. Correlations that make electrons heavier are left out."], "structure": {"cell": {"a": 6.311}, "sites": [["Sc", "4a", 0, 0, 0], ["Pd", "4b", 0.5, 0.5, 0.5], ["Zn", "4c", 0.25, 0.25, 0.25], ["Ga", "4d", 0.75, 0.75, 0.75]], "relaxed_in": "r²SCAN", "starting_structure": "a calculated one from the Open Quantum Materials Database"}, "values": {"plasma_frequency_eV": 4.46, "rms_fermi_velocity_1e5_m_per_s": 6.21, "resistivity_times_mean_free_path_1e-16_ohm_m2": 15.7}, "ground_state": {"method": "r²SCAN", "program": "dft", "energy_above_hull_meV_per_atom": 79, "magnetic_order": "none"}, "notes_on_the_results": {"notes": ["On their own k-mesh, these sums have 0.31 states per eV and atom at the Fermi level."]}, "run_times": {"this_property": ["r²SCAN single point with band energies, 3 runs (4 atoms, 9×9×9 k-mesh): from 6 s (bands at 56 k-points) to 18 s (bands at 320 k-points) on 4 vCPUs (AMD EPYC), summing to 31 s.", "BoltzTraP2, band interpolation and Boltzmann transport, 2 runs (4 atoms, 4 bands): 8 s (56 irreducible k-points) and 9 s (120 irreducible k-points) on 4 vCPUs (Intel Xeon).", "Together these used 3.2 vCPU-minutes."]}}